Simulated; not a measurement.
{"formula": "Ca3UZr2N6", "space_group": "C2/m", "property": "orbital make-up of the electronic states", "method": {"name": "r²SCAN, with Löwdin's projections of the states", "program": "our DFT code", "known_error": "In our tests on 61 crystals, our DFT code and VASP agreed within 0.05 eV on a centre and 1 point on a share nine times in ten, but another choice of orbitals often changes a share by 10 to 60% of itself, and typically moves a centre by 0.1 eV, or by 0.3 for an early metal's d and 0.7 for a metal's p."}, "notes": ["Our DFT code projects the states on free atoms' orbitals, made orthogonal by Löwdin's method, and our own script averages over energy, so counts and shares are approximate.", "A shell's centre is the mean energy of the middle 80% of its filled states, over all its element's atoms, and its marks are the means around their 10% and 90% points. Its count includes its share of the bonds, so a formally empty shell has one too.", "What a shell has below the lowest energy that is counted, as in the 2s bands of N, O and F, is left out, so its count can be short.", "Energies are from the Fermi level, and states are counted down to −12 eV. A shell may have gaps between its marks, so its centre is a mean and needn't be a level. Weight in a distant band can pull a mark far out, and the centre too.", "In reality the 5f states of U are much changed by spin–orbit coupling and by correlation, which are left out, so their figures are only a rough guide.", "Densities of states are of both spins, and are converged to about 5%, except beside narrow peaks and in dips. Those at the Fermi level are averaged over about 0.1 eV, so beside a steep edge they take in its tail.", "The rest of the states lies in shells that aren't named, such as most elements' outer s, or in no orbital, as between the atoms. Most metals' empty p shells aren't projected on, so their neighbours' counts and shares take in part of that weight.", "The empty d shell of Ca is projected on for the shares, and not for the counts.", "The d shells of Ca and U are wide enough to take in part of the neighbours' states, so their weight in the filled states and at the Fermi level can be too high.", "The remaining notes are on the crystal's structure and ground state.", "A partly filled 5f shell has several states in r²SCAN, and a calculation can end in one that is up to 0.1 eV per atom above the lowest, with another gap and another ranking of the magnetic orders. In our tests, r²SCAN's volumes for metals with moments on uranium ran from 4% too small to 7% too large. In our tests against measurement, r²SCAN bound U₂N₃ too strongly, by 0.12 to 0.15 eV per atom, though it had UN's formation energy right.", "DFT can miss strong correlation in the 5f bands of uranium, so the real states at the Fermi level may be quite different.", "r²SCAN can give a metal moments that are too large, or that the real one lacks, and can choose the wrong order."], "caution": "The crystal's structure or ground state is in some doubt; see the notes after the results.", "values": {"filled_shells": {"U 6d": {"electrons_per_atom": 2.0, "centre_eV": -4.62, "lower_mark_eV": -5.7, "upper_mark_eV": -2.8}, "U 5f": {"electrons_per_atom": 2.7, "centre_eV": -2.29, "lower_mark_eV": -4.3, "upper_mark_eV": -0.7}, "Zr 4d": {"electrons_per_atom": 2.1, "centre_eV": -4.14, "lower_mark_eV": -5.4, "upper_mark_eV": -1.5}, "N 2p": {"electrons_per_atom": 4.3, "centre_eV": -3.86, "lower_mark_eV": -5.2, "upper_mark_eV": -2.6}}, "states_at_the_fermi_level_per_eV_per_atom": 0.26, "mean_states_per_eV_per_atom_in_ranges_from_the_fermi_level": {"−1.5 to 0 eV": 0.11, "−0.3 to 0 eV": 0.18, "0 to 0.3 eV": 0.42, "0 to 1.5 eV": 0.67}, "shares_at_the_fermi_level_percent": {"Zr 4d": 35, "U 5f": 27, "Ca 3d": 24, "N 2p": 7, "U 6d": 4, "the rest": 3}, "states_at_the_fermi_level_per_eV_per_atom_of_its_element": {"Ca 3d": 0.25, "U 6d": 0.14, "U 5f": 0.83, "Zr 4d": 0.53, "N 2p": 0.037}}, "structure": {"cell": {"a": 5.829, "b": 10.093, "c": 5.937, "beta": 109.1}, "sites": [["Ca", "2a", 0, 0, 0], ["Ca", "4g", 0, 0.3312, 0], ["U", "2d", 0, 0.5, 0.5], ["Zr", "4h", 0, 0.1664, 0.5], ["N", "4i", 0.239, 0, 0.7134], ["N", "8j", 0.2374, 0.3338, 0.7146]], "relaxed_in": "r²SCAN", "starting_structure": "a calculated one from the Alexandria database"}, "ground_state": {"method": "r²SCAN", "program": "our DFT code", "energy_above_hull_meV_per_atom": 0, "magnetic_order": "ferromagnetic", "kind_of_order_is_decided_in_this_method": false}, "notes_on_the_results": {"notes": ["Within 1.5 eV of the Fermi level the density of states, per eV and atom and averaged over about 0.1 eV, is highest (1.19) at +1.10 eV. Unaveraged, it is under 0.002, as in a gap or a very light band, from about −2.23 to −1.03 eV.", "The remaining notes are on the crystal's structure and ground state.", "The ground state's moments on uranium are the spins alone, without the orbital moments that spin–orbit coupling brings. The real moments on uranium, and their order, may be quite different, and in many such metals they vanish.", "The magnetic order is undecided, since the lowest states are too close to rank with confidence."]}, "run_times": {"this_property": ["Our DFT code, r²SCAN single point with density of states, 2 runs (12 atoms, 448 k-points, 2,352-point k-mesh for the density of states, spin-polarised): 89 to 95 s each on 16 vCPUs (AMD EPYC).", "Of these, the runs added for the analysis of the shells (methods run: r²SCAN) used 25 vCPU-minutes.", "Of these, the runs added for the analysis of the Fermi level (methods run: r²SCAN) used 24 vCPU-minutes.", "A calculation may also rest on runs that weren't added for it."]}}